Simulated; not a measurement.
{"formula": "Na6O(AsO4)Cl", "space_group": "F-43m", "property": "spin–orbit splittings at the band edges", "method": {"name": "r²SCAN with spin–orbit coupling", "program": "dft", "known_error": "In our tests on 11 semiconductors with no atom heavier than tellurium, r²SCAN's split-off energies were typically 5% under the measured ones (in Carrier and Wei, arXiv:cond-mat/0403409), while its gaps are usually too narrow, and its spin splittings have had only one test against measurement (Sakano et al., arXiv:1205.3005)."}, "notes": ["The bands, and so the gap, were made self-consistent with spin–orbit coupling, with no atom moved.", "The remaining notes are on the crystal's structure and ground state.", "The gap in r²SCAN is typically 20 to 30% too narrow, by our tests."], "values": {"r²SCAN_gap_without_the_coupling_eV": 2.64, "r²SCAN_gap_with_the_coupling_eV": 2.64, "valence_top_at": "W", "conduction_bottom_at": "Γ", "valence_spin_splitting_meV": 2, "conduction_spin_splitting_meV": 0, "conduction_spin_splitting_coefficient_α_eV_Å": "under 0.05"}, "structure": {"cell": {"a": 9.506}, "sites": [["Na", "24f", 0.235, 0, 0], ["As", "4c", 0.25, 0.25, 0.25], ["O", "4a", 0, 0, 0], ["O", "16e", 0.353, 0.353, 0.353], ["Cl", "4d", 0.75, 0.75, 0.75]], "relaxed_in": "r²SCAN", "starting_structure": "a calculated one, made by putting other elements into a structure from the Materials Project or the Crystallography Open Database and relaxing it with the learned potential PET-OMat"}, "ground_state": {"method": "r²SCAN", "program": "dft", "energy_above_hull_meV_per_atom": 19, "magnetic_order": "none"}, "notes_on_the_results": {"notes": ["Without the coupling, the valence edge at W has three levels within 59 meV. With it, the second pair of levels there lies 34 meV lower than the first, and the third 54 meV lower. The closest fit to one threefold level has a split-off energy of 10 meV. That doesn't count as a value, since unrelated levels can fit so small an energy by chance.", "Without the coupling, the conduction edge isn't a threefold level that lies clear of the other bands, so it gets no split-off energy.", "Spins at the valence edge: the band's two branches lie 2.1 meV apart. The edge is a valley away from the k-points at which time reversal makes them meet, so it has no linear coefficient.", "Spins at the conduction edge: the band's two branches lie within 1 meV of each other. Near Γ they have no splitting that is linear in k, or one with a coefficient under 0.05 eV Å."]}, "run_times": {"this_property": ["r²SCAN+SOC single point with band energies (13 atoms, 4×4×4 k-mesh, with a search for the band edges over many further k-points): 15 s on 16 vCPUs (Intel Xeon)."]}}